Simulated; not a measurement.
{"formula": "LiTlOsCl6", "space_group": "P-31c", "property": "effective masses", "method": {"name": "r²SCAN+rVV10 without spin–orbit coupling or phonons, as the bare bands' conductivity masses, averaged over each edge's carriers at 300 K", "program": "The DFT code and BoltzTraP2 26.3.1"}, "notes": ["A carrier's mass is the harmonic mean over directions.", "The distance to the next band is the least at one k-point, among the states within 0.1 eV of the edge.", "The moments are held in their order, which a real crystal may have lost at 300 K. Another order, even of nearly the same energy, can halve or double a heavy mass.", "Values are capped at 50 mₑ. A heavier mass is only rough, and the interpolation's noise can make it far too light.", "Coordinates of k are in the reciprocal axes of the conventional cell.", "The remaining notes are on the crystal's structure and ground state.", "The ground state's two gaps alone don't show whether spin–orbit coupling has inverted the bands.", "Without a U, the gap in r²SCAN+rVV10 of a compound with moments on an open d shell can be several times too narrow.", "With spin–orbit coupling a gap in r²SCAN+rVV10 is usually too narrow, unless the bands are inverted, so it needn't be nearer the real one than the gap without.", "The magnetic orders were compared without spin–orbit coupling, which is strong on Os, and can change which is lowest.", "r²SCAN+rVV10 can choose the wrong magnetic order, or give one to a crystal that really has none."], "caution": "Some of these results are doubtful; see the notes after them.", "structure": {"cell": {"a": 6.339, "c": 13.547}, "sites": [["Li", "2c", "1/3", "2/3", 0.25], ["Tl", "2b", 0, 0, 0], ["Os", "2d", "2/3", "1/3", 0.25], ["Cl", "12i", 0.0208, 0.3811, 0.6494]], "relaxed_in": "r²SCAN+rVV10", "starting_structure": "a calculated one from the Alexandria database"}, "values": {"electron_mass_mₑ": "over 50", "electron_masses_by_direction_mₑ": {"in the ab plane": 49, "along c": "over 50"}, "electron_density_of_states_mass_mₑ": 18, "effective_density_of_conduction_states_at_300_K_per_cm3": 1.9e+21, "conduction_bottom_at": "L", "distance_to_the_next_conduction_band_of_its_spin_eV": 0.0, "hole_mass_mₑ": 22, "hole_masses_by_direction_mₑ": {"in the ab plane": 15, "along c": "over 50"}, "hole_density_of_states_mass_mₑ": 13, "effective_density_of_valence_states_at_300_K_per_cm3": 1.2e+21, "valence_top_at": "near k = (0.67, −0.33, 0.18)", "distance_to_the_next_valence_band_of_its_spin_eV": 0.43}, "ground_state": {"method": "r²SCAN+rVV10", "program": "dft", "energy_above_hull_meV_per_atom": 58, "magnetic_order": "antiferromagnetic"}, "notes_on_the_results": {"notes": ["Spin–orbit coupling, which is left out, takes much of r²SCAN+rVV10's gap, so the real masses may be far from these, and even several times lighter.", "Electrons, whose edge lies at L: 48.7 mₑ in the ab plane and 67 along c, with a harmonic mean of 54. Their density-of-states mass, with all bands and valleys, is 17.8 mₑ. At the edge's own wavevector, the next band of its spin lies 0.18 eV higher. Among the states within 0.1 eV of the edge, that vertical distance falls to zero.", "Holes, whose edge lies at a point near k = (0.67, −0.33, 0.18): 14.8 mₑ in the ab plane and 1100 along c, with a harmonic mean of 22.0. Their density-of-states mass, with all bands and valleys, is 13.2 mₑ. At the edge's own wavevector, the next band of its spin lies 0.51 eV lower. Among the states within 0.1 eV of the edge, that vertical distance falls to about 0.43 eV.", "The gap of these bands, 0.47 eV, is well under HSE06's, 1.60, so their edges may be other states than the real ones, or have other shapes."], "on_the_method": {"known_error": "We have no test on magnets or on bands as narrow as its electrons' and holes', whose masses depend strongly on the functional, and whose real carriers often hop as small polarons."}}, "run_times": {"this_property": ["r²SCAN+rVV10 single point with band energies, 4 runs (18 atoms, 108 k-points, spin-polarised): from 24 s (bands at 20 k-points) to 3.3 min (bands at 320 k-points) on 16 vCPUs (Intel Xeon), summing to 6.3 min.", "BoltzTraP2, band interpolation and Boltzmann transport (18 atoms, 8 bands, 32 irreducible k-points): 4 s on 4 vCPUs (AMD EPYC).", "Together these used 1.7 vCPU-hours."]}}